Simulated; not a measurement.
{"formula": "RhAl6Si2", "space_group": "P-62m", "property": "Bader charges", "method": {"name": "r²SCAN, with Bader's analysis of the density", "program": "our DFT code", "known_error": "In our tests on over 100 crystals, our DFT code's and VASP's mean charges of an element differed by 0.01 e in the median, and by about 0.3 e at most, in perchlorates, where our DFT code's match a calculation with all the electrons."}, "notes": ["Sites are numbered by element in the order of the structure's list, and are given only where an element's atoms differ by 0.05 e or more.", "A Bader charge is not an oxidation state: in a salt it's usually smaller, and in an alloy it also counts how the atoms share the space.", "Our own script averages the atoms' charges, and gives any maximum of the density on a bond between two like atoms of a non-metal or metalloid to those atoms.", "Electrons between the atoms, as in an electride, count as an atom's unless the density has a maximum there."], "structure": {"cell": {"a": 6.65, "c": 3.709}, "sites": [["Rh", "1a", 0, 0, 0], ["Al", "3f", 0.3852, 0, 0], ["Al", "3g", 0.7433, 0, 0.5], ["Si", "2d", "1/3", "2/3", 0.5]], "relaxed_in": "r²SCAN", "starting_structure": "a calculated one from the Alexandria database"}, "values": {"mean_charges_e": {"Rh": -4.44, "Al": 1.6, "Si": -2.57}, "charges_of_unlike_sites_e": {"Al1": 1.38, "Al2": 1.81}, "mean_basin_volumes_Å3": {"Rh": 33.6, "Al": 8.6, "Si": 28.5}}, "ground_state": {"method": "r²SCAN", "program": "our DFT code", "energy_above_hull_meV_per_atom": 70, "magnetic_order": "none"}, "run_times": {"this_property": ["Our DFT code, r²SCAN single point with Bader charges (9 atoms, 832 k-points): 23 s on 4 vCPUs (AMD EPYC)."]}}